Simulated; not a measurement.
{"formula": "Y2Sc6Zr", "space_group": "P6/mmm", "property": "a calculation that gave no result", "of": {"calculation": "magnetocrystalline anisotropy", "settings": {"functional": "r2SCAN", "self-consistent": false}}, "method": {"name": "magnetocrystalline anisotropy, for the crystal as relaxed in r²SCAN", "program": "dft"}, "caution": "The crystal's structure or ground state is in some doubt; see the notes after the results.", "structure": {"cell": {"a": 9.14, "c": 3.25}, "sites": [["Y", "2c", "1/3", "2/3", 0], ["Sc", "6k", 0.3241, 0, 0.5], ["Zr", "1a", 0, 0, 0]], "relaxed_in": "r²SCAN", "starting_structure": "a calculated one from the Alexandria database"}, "ground_state": {"method": "r²SCAN", "program": "dft", "energy_above_hull_meV_per_atom": 91, "magnetic_order": "antiferromagnetic", "kind_of_order_is_decided_in_this_method": false}, "notes_on_the_results": {"notes": ["The anisotropy is not settled, since the spins' response to spin–orbit coupling could not be solved.", "The remaining notes are on the crystal's structure and ground state.", "The magnetic order is undecided, since the lowest states are too close to rank with confidence. DFT often gives a metal weak moments that the real one lacks, so this one's may not be real.", "In its magnetic order, a distortion strains the crystal by up to 0.7%, which is averaged out in the structure that is given."]}, "run_times": {"this_calculation": ["r²SCAN single point with force-theorem magnetic anisotropy, stopped by an error, 2 runs (18 atoms, 80 k-points, spin-polarised): 3.1 to 5.8 min each on 16 vCPUs (Intel Xeon)."]}}